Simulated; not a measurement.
{"material": "CuAu(101) on B-ended MoB₂(0001) (rhombohedral MoB₂ structure)", "family": "metal films on borides", "design": {"metal": "CuAu(101)", "substrate": "MoB2(0001):B"}, "interface": "CuAu(101) on B-ended MoB₂(0001) (rhombohedral MoB₂ structure)", "metal_structure": "L1₀", "model": "A clean film on a clean face, at 0 K. It is strained to a common cell with at least six of its atoms to a layer, and never to a smaller one or a multiple of that, even where the two lattices match, so it usually meets the face at many different sites. The work of adhesion is the work to part them, or twice the metal's surface energy if that is less. The contact angle follows from it by the Young–Dupré equation.", "method": "r²SCAN+rVV10 with PAW at 450 eV, in the DFT code. The learned potential PET-MAD searched for the face's reconstruction and the film's placing, and DFT relaxed the lowest that it found, with the ceramic's lower half held and the film's outer layers rigid. There is no dipole correction. Each material's crystal and surface energy, and an insulator's band edges, were calculated once beforehand, and aren't among this design's timed runs.", "check_against_measurements": {"summary": "The work of adhesion was compared with published wetting, mostly read at second hand (Samsonov 1973, Passerone 2006 and 2007, and others). Nearly all is of liquid drops, whose works were divided by 0.78, the median ratio of the liquids' measured tensions to the calculated surface energies. On 18 pairs, changes were 1.21 J/m² off, against 1.36 for predicting none. All 18 were calculated to wet fully, though 13 were measured at over 90°, perhaps on oxidised faces. Each value is then twice the metal's surface energy, whatever the substrate. With one disputed pair, Cu on TiB₂, the method is no better than predicting no change. The height is unchecked. Those pairs are all on TiB₂, ZrB₂ and HfB₂, so the other borides are unchecked, as are films of Sb, Bi and compounds.", "properties": {"work of adhesion": {"bar": "missed, with an error in a change of 1.21 J/m² where at most 0.45 was allowed, and 55% of signs right where 80% were needed", "least_change_taken_as_resolved": "1.3 J/m²"}}}, "known_limit": "The work to part is the strained film's, while the metal's surface energy is the unstrained one. The contact angle, the cap on the work of adhesion and any interface energy therefore mix the two, and may be biased where the strain changes the film's area by over 5%, as it does in this cell. The size of that bias wasn't calculated.", "warnings": ["This face's ending names its highest atoms, or an ionic crystal's highest cation, which needn't make up its whole outer plane.", "The film is perfectly ordered, and none of its elements is let gather at a face. Its contact angle is only formal."], "work_of_adhesion_J_per_m2": 2.55, "work_to_part_J_per_m2": 2.55, "work_to_part_before_sides_relax_J_per_m2": 2.84, "work_to_part_by_PET_MAD_J_per_m2": 1.63, "given_back_as_sides_relax_J_per_m2": {"film": 0.26, "ceramic": 0.03}, "contact_angle_degrees": 35, "metal_surface_energy_J_per_m2": 1.41, "ceramic_surface_energy_mean_of_both_faces_J_per_m2": 3.67, "first_layer_above_highest_ceramic_atom_angstrom": 2.11, "first_layer_to_nearest_ceramic_atom": {"Au–B": {"least_angstrom": 2.4, "mean_angstrom": 2.53, "film_atoms": 8, "film_atoms_near_the_least": 8, "near_means_within_angstrom": 0.35}, "Au–Mo": {"least_angstrom": 4.16, "mean_angstrom": 4.2, "film_atoms": 8, "film_atoms_near_the_least": 8, "near_means_within_angstrom": 0.35}, "Cu–B": {"least_angstrom": 2.08, "mean_angstrom": 2.12, "film_atoms": 8, "film_atoms_near_the_least": 8, "near_means_within_angstrom": 0.35}, "Cu–Mo": {"least_angstrom": 2.93, "mean_angstrom": 3.66, "film_atoms": 8, "film_atoms_near_the_least": 1, "near_means_within_angstrom": 0.35}}, "in_the_top_angstrom_of_a_cell_of_the_bare_face": "2 B", "area_angstrom2": 94.1, "film_principal_strains": [-0.0336, -0.0567], "angle_as_laid_between_film_shortest_in_plane_bond_and_face_shortest_repeat_degrees": 10.9, "k_mesh": [3, 3, 1], "crystals": ["MoB₂ is indexed in R-3m, with a = 3.010 Å, c = 20.848 Å, as DFT relaxed it. It started from the Materials Project's entry mp-2331, which PET-MAD relaxed first.", "CuAu is indexed in P4/mmm, with a = 2.845 Å, c = 3.533 Å, as DFT relaxed it. It started from the Crystallography Open Database's entry 9004223, which PET-MAD relaxed first."], "structure_relaxed_by_PET_MAD": {"cell_angstrom": [[-4.514, 7.819, 0.0], [-7.524, -7.819, 0.0], [0.0, 0.0, 32.456]], "elements": ["B", "B", "B", "B", "B", "B", "B", "B", "B", "B", "B", "B", "B", "B", "B", "B", "B", "B", "B", "B", "B", "B", "B", "B", "Mo", "Mo", "Mo", "Mo", "Mo", "Mo", "Mo", "Mo", "Mo", "Mo", "Mo", "Mo", "B", "B", "B", "B", "B", "B", "B", "B", "B", "B", "B", "B", "B", "B", "B", "B", "B", "B", "B", "B", "B", "B", "B", "B", "Mo", "Mo", "Mo", "Mo", "Mo", "Mo", "Mo", "Mo", "Mo", "Mo", "Mo", "Mo", "B", "B", "B", "B", "B", "B", "B", "B", "B", "B", "B", "B", "B", "B", "B", "B", "B", "B", "B", "B", "B", "B", "B", "B", "Mo", "Mo", "Mo", "Mo", "Mo", "Mo", "Mo", "Mo", "Mo", "Mo", "Mo", "Mo", "B", "B", "B", "B", "B", "B", "B", "B", "B", "B", "B", "B", "B", "B", "B", "B", "B", "B", "B", "B", "B", "B", "B", "B", "Mo", "Mo", "Mo", "Mo", "Mo", "Mo", "Mo", "Mo", "Mo", "Mo", "Mo", "Mo", "Cu", "Cu", "Cu", "Cu", "Cu", "Cu", "Cu", "Cu", "Au", "Au", "Au", "Au", "Au", "Au", "Au", "Au", "Cu", "Cu", "Cu", "Cu", "Cu", "Cu", "Cu", "Cu", "Au", "Au", "Au", "Au", "Au", "Au", "Au", "Au", "Cu", "Cu", "Cu", "Cu", "Cu", "Cu", "Cu", "Cu", "Au", "Au", "Au", "Au", "Au", "Au", "Au", "Au", "Cu", "Cu", "Cu", "Cu", "Cu", "Cu", "Cu", "Cu", "Au", "Au", "Au", "Au", "Au", "Au", "Au", "Au"], "positions_angstrom": [[-7.521, -0.872, 17.709], [-6.012, 1.719, 17.818], [-4.483, 4.321, 17.798], [-6.042, -3.464, 17.771], [-4.524, -0.852, 17.794], [-3.025, 1.742, 17.803], [-9.031, -3.47, 17.698], [-9.026, 1.712, 17.807], [-7.488, 4.356, 17.771], [-1.491, -0.873, 17.797], [-7.552, -6.081, 17.781], [-10.518, -0.875, 17.787], [-9.015, -0.012, 17.777], [-7.503, 2.601, 17.756], [-5.98, 5.202, 17.747], [-7.535, -2.589, 17.802], [-6.026, 0.002, 17.73], [-4.511, 2.592, 17.696], [-2.988, 5.202, 17.778], [-6.046, -5.224, 17.748], [-4.516, -2.578, 17.777], [-3.016, 0.003, 17.772], [-1.525, 2.617, 17.771], [-4.516, 7.814, 17.766], [-9.036, -1.73, 16.172], [-7.529, 0.88, 16.186], [-6.019, 3.477, 16.197], [-7.527, -4.348, 16.201], [-6.013, -1.742, 16.189], [-4.506, 0.866, 16.172], [-3.011, 3.474, 16.175], [-10.524, 0.861, 16.193], [-4.513, -4.345, 16.189], [-3.016, -1.728, 16.194], [-1.518, 0.868, 16.198], [-4.501, 6.084, 16.198], [-9.03, 0.003, 14.604], [-7.523, 2.609, 14.606], [-6.018, 5.214, 14.614], [-7.522, -2.608, 14.611], [-6.022, 0.001, 14.607], [-4.518, 2.605, 14.601], [-3.014, 5.213, 14.604], [-6.018, -5.216, 14.61], [-4.513, -2.608, 14.608], [-3.009, -0.002, 14.606], [-1.503, 2.6, 14.61], [-4.517, 7.817, 14.617], [-9.03, -1.736, 13.967], [-7.526, 0.873, 13.971], [-6.022, 3.478, 13.975], [-7.523, -4.346, 13.978], [-6.02, -1.738, 13.973], [-4.518, 0.868, 13.967], [-3.012, 3.475, 13.967], [-10.537, 0.87, 13.975], [-4.516, -4.343, 13.97], [-3.011, -1.738, 13.975], [-1.505, 0.867, 13.978], [-4.518, 6.083, 13.978], [-9.028, 0.002, 12.391], [-7.523, 2.608, 12.391], [-6.018, 5.214, 12.394], [-7.522, -2.607, 12.393], [-6.019, 0.0, 12.391], [-4.514, 2.608, 12.39], [-3.009, 5.214, 12.391], [-6.018, -5.212, 12.394], [-4.513, -2.606, 12.393], [-3.008, 0.0, 12.392], [-1.502, 2.606, 12.394], [0.001, 0.0, 12.395], [-9.029, -1.738, 10.839], [-7.524, 0.869, 10.839], [-6.019, 3.475, 10.839], [-7.524, -4.344, 10.839], [-6.019, -1.738, 10.839], [-4.514, 0.869, 10.839], [-3.01, 3.475, 10.839], [-10.534, 0.869, 10.839], [-4.514, -4.344, 10.839], [-3.01, -1.738, 10.839], [-1.505, 0.869, 10.839], [-4.514, 6.082, 10.839], [-7.524, -0.869, 10.789], [-6.019, 1.738, 10.789], [-4.514, 4.344, 10.789], [-6.019, -3.475, 10.789], [-4.514, -0.869, 10.789], [-3.01, 1.738, 10.789], [-9.029, -3.475, 10.789], [-9.029, 1.738, 10.789], [-7.524, 4.344, 10.789], [-1.505, -0.869, 10.789], [-7.524, -6.082, 10.789], [-10.534, -0.869, 10.789], [-9.028, -0.0, 9.233], [-7.524, 2.606, 9.233], [-6.019, 5.212, 9.233], [-7.524, -2.607, 9.233], [-6.019, -0.0, 9.233], [-4.514, 2.606, 9.233], [-3.009, 5.212, 9.233], [-6.019, -5.213, 9.233], [-4.514, -2.607, 9.233], [-3.009, -0.0, 9.233], [-1.504, 2.606, 9.233], [-4.514, 7.819, 9.233], [-7.524, -0.869, 7.6], [-6.019, 1.737, 7.6], [-4.514, 4.344, 7.6], [-6.019, -3.475, 7.6], [-4.514, -0.869, 7.6], [-3.01, 1.737, 7.6], [-9.029, -3.475, 7.6], [-9.029, 1.737, 7.6], [-7.524, 4.344, 7.6], [-1.505, -0.869, 7.6], [-7.524, -6.082, 7.6], [-10.534, -0.869, 7.6], [-9.029, -0.0, 6.978], [-7.524, 2.606, 6.978], [-6.019, 5.213, 6.978], [-7.524, -2.606, 6.978], [-6.019, -0.0, 6.978], [-4.514, 2.606, 6.978], [-3.01, 5.213, 6.978], [-6.019, -5.213, 6.978], [-4.514, -2.606, 6.978], [-3.01, -0.0, 6.978], [-1.505, 2.606, 6.978], [-0.0, -0.0, 6.978], [-7.524, -0.869, 5.5], [-6.019, 1.737, 5.5], [-4.514, 4.344, 5.5], [-6.019, -3.475, 5.5], [-4.514, -0.869, 5.5], [-3.01, 1.737, 5.5], [-9.029, -3.475, 5.5], [-9.029, 1.737, 5.5], [-7.524, 4.344, 5.5], [-1.505, -0.869, 5.5], [-7.524, -6.082, 5.5], [-10.534, -0.869, 5.5], [-5.222, 7.453, 19.756], [-13.984, 4.597, 19.691], [-6.983, 5.54, 19.544], [-8.536, 10.3, 19.69], [-9.025, 3.503, 19.112], [-10.373, 8.404, 19.728], [-10.975, 1.574, 19.598], [-12.133, 6.505, 19.72], [-7.737, 7.945, 20.167], [-9.046, 12.719, 20.183], [-9.483, 5.911, 20.243], [-11.102, 10.878, 20.294], [-11.423, 4.055, 20.286], [-12.992, 8.971, 20.259], [-13.447, 2.173, 20.166], [-14.761, 6.955, 20.167], [-6.814, 8.898, 22.52], [-15.663, 5.982, 22.526], [-8.69, 6.971, 22.549], [-9.998, 11.842, 22.544], [-10.568, 5.034, 22.579], [-11.906, 9.853, 22.578], [-12.465, 3.044, 22.541], [-13.794, 7.912, 22.554], [-6.142, 6.448, 22.14], [-7.458, 11.339, 22.229], [-8.013, 4.494, 22.311], [-9.346, 9.389, 22.172], [-9.915, 2.555, 22.288], [-11.229, 7.436, 22.126], [-11.799, 0.605, 22.154], [-13.109, 5.483, 22.181], [-4.778, 7.024, 24.74], [-13.619, 4.092, 24.74], [-6.659, 5.069, 24.74], [-7.976, 9.956, 24.74], [-8.54, 3.115, 24.74], [-9.857, 8.002, 24.74], [-10.421, 1.16, 24.74], [-11.738, 6.047, 24.74], [-7.318, 7.513, 24.74], [-8.634, 12.4, 24.74], [-9.198, 5.558, 24.74], [-10.515, 10.445, 24.74], [-11.08, 3.603, 24.74], [-12.396, 8.49, 24.74], [-12.96, 1.648, 24.74], [-14.277, 6.536, 24.74], [-6.036, 8.178, 26.956], [-14.877, 5.246, 26.956], [-7.917, 6.223, 26.956], [-9.234, 11.11, 26.956], [-9.798, 4.268, 26.956], [-11.115, 9.155, 26.956], [-11.679, 2.313, 26.956], [-12.996, 7.2, 26.956], [-5.378, 5.734, 26.956], [-6.695, 10.621, 26.956], [-7.259, 3.78, 26.956], [-8.576, 8.666, 26.956], [-9.14, 1.825, 26.956], [-10.457, 6.712, 26.956], [-11.021, -0.13, 26.956], [-12.338, 4.757, 26.956]]}, "structure_relaxed_by_DFT": {"cell_angstrom": [[-4.514, 7.819, 0.0], [-7.524, -7.819, 0.0], [0.0, 0.0, 32.456]], "elements": ["B", "B", "B", "B", "B", "B", "B", "B", "B", "B", "B", "B", "B", "B", "B", "B", "B", "B", "B", "B", "B", "B", "B", "B", "Mo", "Mo", "Mo", "Mo", "Mo", "Mo", "Mo", "Mo", "Mo", "Mo", "Mo", "Mo", "B", "B", "B", "B", "B", "B", "B", "B", "B", "B", "B", "B", "B", "B", "B", "B", "B", "B", "B", "B", "B", "B", "B", "B", "Mo", "Mo", "Mo", "Mo", "Mo", "Mo", "Mo", "Mo", "Mo", "Mo", "Mo", "Mo", "B", "B", "B", "B", "B", "B", "B", "B", "B", "B", "B", "B", "B", "B", "B", "B", "B", "B", "B", "B", "B", "B", "B", "B", "Mo", "Mo", "Mo", "Mo", "Mo", "Mo", "Mo", "Mo", "Mo", "Mo", "Mo", "Mo", "B", "B", "B", "B", "B", "B", "B", "B", "B", "B", "B", "B", "B", "B", "B", "B", "B", "B", "B", "B", "B", "B", "B", "B", "Mo", "Mo", "Mo", "Mo", "Mo", "Mo", "Mo", "Mo", "Mo", "Mo", "Mo", "Mo", "Cu", "Cu", "Cu", "Cu", "Cu", "Cu", "Cu", "Cu", "Au", "Au", "Au", "Au", "Au", "Au", "Au", "Au", "Cu", "Cu", "Cu", "Cu", "Cu", "Cu", "Cu", "Cu", "Au", "Au", "Au", "Au", "Au", "Au", "Au", "Au", "Cu", "Cu", "Cu", "Cu", "Cu", "Cu", "Cu", "Cu", "Au", "Au", "Au", "Au", "Au", "Au", "Au", "Au", "Cu", "Cu", "Cu", "Cu", "Cu", "Cu", "Cu", "Cu", "Au", "Au", "Au", "Au", "Au", "Au", "Au", "Au"], "positions_angstrom": [[-7.518, -0.868, 17.71], [-6.003, 1.735, 17.804], [-4.504, 4.35, 17.773], [-6.049, -3.466, 17.742], [-4.529, -0.848, 17.775], [-3.026, 1.75, 17.801], [-9.035, -3.474, 17.705], [-9.018, 1.716, 17.784], [-7.503, 4.366, 17.748], [-1.503, -0.857, 17.781], [-7.537, -6.084, 17.764], [-10.521, -0.869, 17.772], [-9.016, -0.01, 17.783], [-7.498, 2.609, 17.75], [-6.005, 5.219, 17.737], [-7.536, -2.592, 17.809], [-6.023, 0.017, 17.719], [-4.508, 2.616, 17.69], [-2.997, 5.208, 17.78], [-6.041, -5.227, 17.744], [-4.526, -2.575, 17.774], [-3.025, 0.011, 17.774], [-1.514, 2.605, 17.775], [-4.516, 7.814, 17.76], [-9.031, -1.734, 16.177], [-7.528, 0.877, 16.187], [-6.015, 3.484, 16.191], [-7.534, -4.345, 16.196], [-6.021, -1.737, 16.189], [-4.507, 0.874, 16.172], [-3.008, 3.474, 16.177], [-10.522, 0.862, 16.19], [-4.512, -4.343, 16.189], [-3.014, -1.722, 16.188], [-1.518, 0.87, 16.195], [-4.505, 6.09, 16.192], [-9.027, 0.002, 14.608], [-7.523, 2.612, 14.608], [-6.018, 5.221, 14.611], [-7.526, -2.603, 14.61], [-6.019, 0.004, 14.605], [-4.514, 2.607, 14.6], [-3.008, 5.213, 14.605], [-6.017, -5.216, 14.611], [-4.513, -2.607, 14.61], [-3.01, 0.003, 14.604], [-1.506, 2.606, 14.607], [-4.515, 7.823, 14.613], [-9.027, -1.737, 13.992], [-7.522, 0.872, 13.994], [-6.019, 3.482, 13.995], [-7.523, -4.344, 13.997], [-6.019, -1.737, 13.996], [-4.514, 0.87, 13.991], [-3.008, 3.476, 13.989], [-10.534, 0.869, 14.001], [-4.514, -4.342, 13.997], [-3.008, -1.736, 14.0], [-1.503, 0.869, 14.0], [-4.515, 6.086, 14.0], [-9.028, 0.001, 12.388], [-7.525, 2.61, 12.389], [-6.019, 5.214, 12.389], [-7.523, -2.606, 12.389], [-6.02, -0.001, 12.386], [-4.514, 2.608, 12.386], [-3.009, 5.214, 12.387], [-6.018, -5.211, 12.392], [-4.513, -2.607, 12.391], [-3.007, 0.0, 12.386], [-1.503, 2.607, 12.389], [0.0, 0.0, 12.389], [-9.029, -1.738, 10.839], [-7.524, 0.869, 10.839], [-6.019, 3.475, 10.839], [-7.524, -4.344, 10.839], [-6.019, -1.738, 10.839], [-4.514, 0.869, 10.839], [-3.01, 3.475, 10.839], [-10.534, 0.869, 10.839], [-4.514, -4.344, 10.839], [-3.01, -1.738, 10.839], [-1.505, 0.869, 10.839], [-4.514, 6.082, 10.839], [-7.524, -0.869, 10.789], [-6.019, 1.738, 10.789], [-4.514, 4.344, 10.789], [-6.019, -3.475, 10.789], [-4.514, -0.869, 10.789], [-3.01, 1.738, 10.789], [-9.029, -3.475, 10.789], [-9.029, 1.738, 10.789], [-7.524, 4.344, 10.789], [-1.505, -0.869, 10.789], [-7.524, -6.082, 10.789], [-10.534, -0.869, 10.789], [-9.028, -0.0, 9.233], [-7.524, 2.606, 9.233], [-6.019, 5.212, 9.233], [-7.524, -2.607, 9.233], [-6.019, -0.0, 9.233], [-4.514, 2.606, 9.233], [-3.009, 5.212, 9.233], [-6.019, -5.213, 9.233], [-4.514, -2.607, 9.233], [-3.009, -0.0, 9.233], [-1.504, 2.606, 9.233], [-4.514, 7.819, 9.233], [-7.524, -0.869, 7.6], [-6.019, 1.737, 7.6], [-4.514, 4.344, 7.6], [-6.019, -3.475, 7.6], [-4.514, -0.869, 7.6], [-3.01, 1.737, 7.6], [-9.029, -3.475, 7.6], [-9.029, 1.737, 7.6], [-7.524, 4.344, 7.6], [-1.505, -0.869, 7.6], [-7.524, -6.082, 7.6], [-10.534, -0.869, 7.6], [-9.029, -0.0, 6.978], [-7.524, 2.606, 6.978], [-6.019, 5.213, 6.978], [-7.524, -2.606, 6.978], [-6.019, -0.0, 6.978], [-4.514, 2.606, 6.978], [-3.01, 5.213, 6.978], [-6.019, -5.213, 6.978], [-4.514, -2.606, 6.978], [-3.01, -0.0, 6.978], [-1.505, 2.606, 6.978], [0.0, -0.0, 6.978], [-7.524, -0.869, 5.5], [-6.019, 1.737, 5.5], [-4.514, 4.344, 5.5], [-6.019, -3.475, 5.5], [-4.514, -0.869, 5.5], [-3.01, 1.737, 5.5], [-9.029, -3.475, 5.5], [-9.029, 1.737, 5.5], [-7.524, 4.344, 5.5], [-1.505, -0.869, 5.5], [-7.524, -6.082, 5.5], [-10.534, -0.869, 5.5], [-5.251, 7.467, 19.748], [-14.018, 4.631, 19.714], [-6.991, 5.492, 19.603], [-8.589, 10.279, 19.714], [-9.05, 3.508, 19.12], [-10.4, 8.377, 19.744], [-11.034, 1.648, 19.676], [-12.174, 6.539, 19.742], [-7.75, 7.931, 20.164], [-9.064, 12.713, 20.19], [-9.496, 5.912, 20.218], [-11.122, 10.84, 20.281], [-11.479, 4.113, 20.267], [-13.041, 8.979, 20.229], [-13.511, 2.203, 20.162], [-14.811, 6.985, 20.174], [-6.852, 8.92, 22.484], [-15.702, 6.007, 22.494], [-8.721, 6.986, 22.507], [-10.038, 11.859, 22.515], [-10.597, 5.058, 22.54], [-11.959, 9.873, 22.548], [-12.508, 3.07, 22.506], [-13.84, 7.946, 22.52], [-6.176, 6.464, 22.114], [-7.499, 11.36, 22.201], [-8.045, 4.506, 22.245], [-9.386, 9.404, 22.142], [-9.965, 2.582, 22.208], [-11.266, 7.457, 22.099], [-11.848, 0.63, 22.113], [-13.149, 5.51, 22.161], [-4.754, 7.0, 24.675], [-13.595, 4.068, 24.675], [-6.635, 5.045, 24.675], [-7.952, 9.932, 24.675], [-8.516, 3.09, 24.675], [-9.833, 7.977, 24.675], [-10.397, 1.135, 24.675], [-11.714, 6.022, 24.675], [-7.294, 7.488, 24.676], [-8.61, 12.375, 24.676], [-9.175, 5.534, 24.676], [-10.491, 10.421, 24.676], [-11.056, 3.579, 24.676], [-12.372, 8.466, 24.676], [-12.937, 1.624, 24.676], [-14.253, 6.511, 24.676], [-6.012, 8.153, 26.891], [-14.853, 5.221, 26.891], [-7.893, 6.198, 26.891], [-9.21, 11.086, 26.891], [-9.774, 4.244, 26.891], [-11.091, 9.131, 26.891], [-11.655, 2.289, 26.891], [-12.972, 7.176, 26.891], [-5.354, 5.71, 26.892], [-6.671, 10.597, 26.892], [-7.235, 3.755, 26.892], [-8.552, 8.642, 26.892], [-9.116, 1.8, 26.892], [-10.433, 6.687, 26.892], [-10.997, -0.155, 26.892], [-12.314, 4.732, 26.892]]}, "run_times": ["search of a film's placings with PET-MAD (208 atoms): 141 s on 16 vCPUs (AMD EPYC).", "r²SCAN+rVV10 relaxation of a slab, 5 runs (64 to 208 atoms): 136 to 1,914 s each on 16 vCPUs (Intel Xeon)."]}